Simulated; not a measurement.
{"formula": "Cr2Te3", "space_group": "R-3", "property": "magnetocrystalline anisotropy and orbital moments", "method": {"name": "r²SCAN with spin–orbit coupling, in the projected form, by second variation, summed by tetrahedra, without the spins' canting", "program": "dft", "known_error": "On 20 ferromagnetic metals in our tests, given their measured structures and orders, it had the measured easy direction for 16 and the anisotropy constant within a factor of two for 10, but another order can reverse its sign. r²SCAN has no unique form for spins that can tilt. On 60 random magnets with small cells, in the DFT code but with smearing, older PAW data and coarser k-meshes, the spin–orbit part in its multicollinear form, which we trust less, differed from the projected form's by a median of 21%, and had the other sign for 6."}, "notes": ["These values belong to the calculated collinear order, which may well not be the real one, and another order would have others.", "The anisotropy field is 2K/M, the magnetic hardness is √(K/μ₀M²), and the bound on the energy product is for a coercivity as large as that field.", "The anisotropy is for 0 K, and includes the dipolar energy. We haven't tested the orbital moments against measurements.", "An element's sites are numbered as they come in the structure.", "The remaining notes are on the crystal's structure and ground state.", "r²SCAN+rVV10 can give a metal moments that are too large, or that the real one lacks, and can choose the wrong order.", "r²SCAN's large moments on Cr made several metals' volumes over 5% too large in our tests."], "structure": {"cell": {"a": 6.859, "c": 18.517}, "sites": [["Cr", "3a", 0, 0, 0], ["Cr", "3b", 0, 0, 0.5], ["Cr", "6c", 0, 0, 0.1721], ["Te", "18f", 0.0013, 0.3395, 0.7518]], "relaxed_in": "r²SCAN+rVV10", "starting_structure": "a guess, made by putting other elements into another crystal's structure, and relaxing or resizing it with learned potentials"}, "values": {"anisotropy_constant_MJ_per_m3": 1.12, "anisotropy_energy_meV_per_magnetic_atom": 0.44, "easy_axis": "c", "direction_is_clear_of_the_k_point_error": true, "anisotropy_field_T": 5.0, "magnetic_hardness_parameter": 2.12, "bound_on_the_energy_product_kJ_per_m3": 63, "spin_magnetisation_T": 0.56, "orbital_moments_μB": {"spins along c": {"Cr1": 0.002, "Cr2": 0.019, "Cr3": 0.022, "Te": 0.027}, "spins along a": {"Cr1": 0.035, "Cr2": 0.018, "Cr3": 0.025, "Te": 0.027}}}, "measured": ["Measured on Cr2Te3 (P-31c): net moment 0.8 μB/atom (from magnetisation measurements).", "Measured on CrTe1.5 (alloy, P-31c): saturation moment per atom 0.72 μB (5 K, magnetisation isotherm)."], "ground_state": {"method": "r²SCAN+rVV10", "program": "dft", "energy_above_hull_meV_per_atom": 0, "magnetic_order": "ferromagnetic"}, "notes_on_the_results": {"notes": ["Spin–orbit coupling is added to the collinear state by second variation. In r²SCAN the spin moments within atomic spheres are Cr1 3.31, Cr2 3.17, Cr3 3.20, Te −0.19 μB.", "The easy axis is c. Spins at right angles to it, along a, cost 0.44 meV per magnetic atom more, so K = 1.12 MJ/m³, to within about 0.08 from the k-points and how they are summed.", "In meV per magnetic atom, the energy along a less that along c is made of +0.383 from spin–orbit coupling in second variation with smearing, +0.055 from removing the smearing and +0.004 from the dipolar fields between the atoms (without a sample's shape). Half the change in each element's spin–orbit energy is Cr +0.084, Te +0.025. That splits what two elements cause together equally between them, and would add up to the first part if second order were exact. Here the shares add up to +0.109, which is far from it, so they are at best a rough guide to which element causes the anisotropy.", "Orbital moments are means over a site's atoms, projected on orthogonalised (Löwdin) atomic orbitals, in second variation, and positive where parallel to the atom's spin.", "The dipolar part is summed over the spin density of the run without spin–orbit coupling. It leaves out each atom's field on itself, taking an atom to be all the points that lie nearest to it.", "In its projected form, r²SCAN sees the spin density only along the direction that is being tested, so a tilt of the spins away from that direction has no exchange field. Symmetry lets the spins cant when they lie along some of these directions. The projected form leaves out the energy of that canting, which can exceed the whole anisotropy, and reverse its sign.", "By the DFT code's own check, second variation's spin–orbit part may be off even in sign, through terms of higher order in the coupling or too coarse a k-mesh.", "The finest k-mesh has 5,292 points. The directions' energies are summed on it by tetrahedra, which have no smearing but converge more slowly with the k-mesh. The density, the spin and orbital moments and the elements' shares have a Gaussian smearing of 0.1 eV. The PAW data and the cutoff, of 528 eV, are the defaults of the DFT code."]}, "run_times": {"this_property": ["r²SCAN single point (10 atoms, 196 k-points, spin-polarised): 16 s on 8 vCPUs (Intel Xeon).", "NumPy and SciPy, dipolar sum over the spin density: 5 s on 8 vCPUs (Intel Xeon).", "r²SCAN single point with force-theorem magnetic anisotropy, continued from the converged state, 2 runs (10 atoms, 196 k-points, spin-polarised): 2.9 min (1,568-point k-mesh for the non-self-consistent bands) and 5.9 min (5,292-point k-mesh for the non-self-consistent bands) on 8 vCPUs (Intel Xeon).", "Together these used 74 vCPU-minutes."]}}